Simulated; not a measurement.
{"formula": "C30H38N6O4", "space_group": "P-1", "property": "refractive index and optical absorption", "method": {"name": "r²SCAN+rVV10 by independent particles, moved to HSE06's gap, without excitons, local fields, phonons or spin–orbit coupling", "program": "dft", "known_error": "In our tests on three crystals of molecules or rare-gas atoms the refractive index was 6 to 9% too high, partly because their relaxed cells are denser than the measured ones."}, "notes": ["Local fields, which are strong in a molecule or a molecular ion, would lower the index most along its bonds, and can halve the birefringence, though they hardly changed a carbonate's.", "The onsets rest on HSE06's gap, which is too narrow in such crystals, and leave out excitons, which lower a real edge and so take back much of that error, or reverse it. In our two tests, that gap lay 0.3 and 0.4 eV above the measured edge of absorption.", "Coordinates of k are in the reciprocal axes of the conventional cell.", "The remaining notes are on the crystal's structure and ground state.", "In a crystal of molecules, the gap in r²SCAN+rVV10 was typically 35 to 45% narrower than by G₀W₀ in our tests."], "structure": {"cell": {"a": 5.171, "b": 7.615, "c": 18.073, "alpha": 84.64, "beta": 80.13, "gamma": 71.51}, "sites": [["C", "2i", 0.0369, 0.2159, 0.0579], ["C", "2i", 0.0456, 1.0168, 0.346], ["C", "2i", 0.0671, 0.0663, 0.4824], ["C", "2i", 0.1782, 0.1746, 0.1276], ["C", "2i", 0.2312, 0.6247, 0.9332], ["C", "2i", 0.2485, 0.8321, 0.3241], ["C", "2i", 0.2537, 0.2279, 0.3939], ["C", "2i", 0.2784, 0.2721, 0.4636], ["C", "2i", 0.3401, 0.4205, 0.6669], ["C", "2i", 0.3654, 0.5923, 0.2438], ["C", "2i", 0.3663, 0.5801, 0.004], ["C", "2i", 0.3819, 0.0095, 0.8212], ["C", "2i", 0.3985, 0.501, 0.7253], ["C", "2i", 0.4448, 1.0152, 0.1173], ["C", "2i", 0.4812, 0.7484, 0.3581], ["H", "2i", -0.0421, 0.8873, 0.7029], ["H", "2i", 0.0037, 0.9093, 0.9558], ["H", "2i", 0.0383, 0.1419, 0.1756], ["H", "2i", 0.0498, 0.1727, 0.7858], ["H", "2i", 0.1774, 0.2477, 0.0096], ["H", "2i", 0.1601, -0.0029, 0.6381], ["H", "2i", 0.1924, 0.5008, 0.9171], ["H", "2i", 0.1569, 0.4869, 0.6409], ["H", "2i", 0.2202, 0.2986, 0.1417], ["H", "2i", 0.2206, 0.5494, 0.0511], ["H", "2i", 0.268, 0.6331, 0.7468], ["H", "2i", 0.3222, 0.2715, 0.3376], ["H", "2i", 0.3098, 0.5358, 0.1979], ["H", "2i", 0.374, 0.6592, 0.8862], ["H", "2i", 0.4049, 0.8839, 0.113], ["H", "2i", 0.3715, 0.3712, 0.477], ["H", "2i", 0.4069, 0.704, 0.0192], ["H", "2i", 0.4254, -0.0344, 0.9357], ["H", "2i", 0.4736, 0.1849, 0.5974], ["O", "2i", 0.1648, 0.1595, 0.8283], ["O", "2i", 0.433, 0.9009, 0.7712], ["N", "2i", 0.1157, 0.0985, 0.406], ["N", "2i", 0.1623, 0.1719, 0.5182], ["N", "2i", 0.1926, 0.7552, 0.2675]], "relaxed_in": "r²SCAN+rVV10", "starting_structure": "a measured one from the Crystallography Open Database"}, "values": {"refractive_index_at_long_wavelengths": 1.71, "electronic_permittivity": 2.93, "refractive_index_at_589_nm": 1.75, "refractive_index_at_589_nm_by_polarisation": {"at 27° from a": 1.7, "at 49° from b": 1.73, "at 42° from b": 1.82}, "birefringence_at_long_wavelengths": 0.121, "birefringence_at_589_nm": 0.122, "abbe_number": 25, "onset_of_direct_absorption_at_1_per_μm_eV": 3.89, "onset_above_band_gap_eV": 0.09, "onset_of_direct_absorption_at_10_per_μm_eV": 4.28, "direct_absorption_at_589_nm_per_μm": 0, "efficiency_of_an_ideal_solar_cell_0.5_μm_thick_by_direct_absorption_percent": 0.1}, "ground_state": {"method": "r²SCAN+rVV10", "program": "dft", "energy_above_hull_meV_per_atom": 148, "magnetic_order": "none"}, "notes_on_the_results": {"notes": ["Every transition is moved up by 0.80 eV, which makes the least direct gap 3.89 eV, as in HSE06. The band gap in HSE06 is 3.80 eV, and without phonons nothing is absorbed between the two.", "The transition across r²SCAN+rVV10's least direct gap, at a point near k = (−0.04, 0.24, 0.14), is weak: its Kane energy 2|p|²/m is 0.12 eV, as a mean over polarisations. The first transition at that point whose mean Kane energy is 1 eV or more lies 2.11 eV higher.", "Some polarisation reaches 1 per μm at 3.89 eV, and each has done so by 4.57 eV. But they don't all reach it at once until 5.24 eV.", "Up to 11 eV, the mean ε₂, smoothed by 0.1 eV, has 6 peaks, of which the lowest in energy and the most prominent are 2.3 at 4.5 eV, 1.6 at 5.4 eV, 2.9 at 6.3 eV and 1.5 at 7.9 eV.", "The remaining notes are on the crystal's structure and ground state.", "Its volume ends 8% smaller than in the measured structure from which it began. The calculation leaves out thermal and zero-point expansion."]}, "run_times": {"this_property": ["HSE06 single point with band energies (78 atoms, 12 k-points, bands at 9 k-points): 52 s on 32 vCPUs (Intel Xeon).", "r²SCAN+rVV10 single point with independent-particle optics (78 atoms, 30 k-points, 278 bands, k·p interpolation between the k-points): 91 s on 16 vCPUs (Intel Xeon).", "r²SCAN+rVV10 single point with independent-particle optics (78 atoms, 30 k-points, 1 k-point for the optics, 105 empty bands): 66 s on 16 vCPUs (Intel Xeon).", "Together these used 70 vCPU-minutes."]}}